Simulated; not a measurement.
{"formula": "Ca5Ge2As6", "space_group": "Pbam", "property": "orbital make-up of the electronic states", "method": {"name": "r²SCAN, with Löwdin's projections of the states", "program": "our DFT code", "known_error": "In our tests on 61 crystals, our DFT code and VASP agreed within 0.05 eV on a centre and 1 point on a share nine times in ten, but another choice of orbitals often changes a share by 10 to 60% of itself, and typically moves a centre by 0.1 eV, or by 0.3 for an early metal's d and 0.7 for a metal's p."}, "notes": ["Our DFT code projects the states on free atoms' orbitals, made orthogonal by Löwdin's method, and our own script averages over energy, so counts and shares are approximate.", "A shell's centre is the mean energy of the middle 80% of its filled states, over all its element's atoms, and its marks are the means around their 10% and 90% points. Its count includes its share of the bonds, so a formally empty shell has one too.", "Energies are from the Fermi level, and states are counted down to −17 eV. A shell may have gaps between its marks, so its centre is a mean and needn't be a level. Weight in a distant band can pull a mark far out, and the centre too.", "Densities of states are of both spins, and are converged to about 5%, except beside narrow peaks and in dips. Those at the Fermi level are averaged over about 0.1 eV, so beside a steep edge they take in its tail.", "The rest of the states lies in shells that aren't named, such as most elements' outer s, or in no orbital, as between the atoms. Most metals' empty p shells aren't projected on, so their neighbours' counts and shares take in part of that weight.", "The empty d shell of Ca is projected on for the shares, and not for the counts.", "The d shell of Ca is wide enough to take in part of the neighbours' states, so its weight at the Fermi level can be too high."], "caution": "The crystal's structure or ground state is in some doubt; see the notes after the results.", "structure": {"cell": {"a": 11.289, "b": 13.909, "c": 4.041}, "sites": [["Ca", "2a", 0, 0, 0], ["Ca", "4g", 0.0707, 0.2492, 0], ["Ca", "4g", 0.1634, 0.5106, 0], ["Ge", "4h", 0.1785, 0.7198, 0.5], ["As", "4g", 0.1825, 0.8307, 0], ["As", "4h", 0.0108, 0.6101, 0.5], ["As", "4h", 0.1556, 0.1008, 0.5]], "relaxed_in": "r²SCAN", "starting_structure": "a calculated one from the Alexandria database"}, "values": {"filled_shells": {"Ge 4s": {"electrons_per_atom": 1.4, "centre_eV": -9.45, "lower_mark_eV": -12.6, "upper_mark_eV": -6.0}, "Ge 4p": {"electrons_per_atom": 2.5, "centre_eV": null, "lower_mark_eV": null, "upper_mark_eV": -2.3}, "As 4s": {"electrons_per_atom": 1.7, "centre_eV": -10.39, "lower_mark_eV": -12.2, "upper_mark_eV": -6.0}, "As 4p": {"electrons_per_atom": 4.3, "centre_eV": -2.28, "lower_mark_eV": -4.8, "upper_mark_eV": -0.7}}, "states_at_the_fermi_level_per_eV_per_atom": 0.033, "mean_states_per_eV_per_atom_in_ranges_from_the_fermi_level": {"−1.5 to 0 eV": 0.47, "−0.3 to 0 eV": 0.12, "0 to 0.3 eV": 0.017, "0 to 1.5 eV": 0.16}, "shares_at_the_fermi_level_percent": {"As 4p": 82, "Ca 3d": 12, "Ge 4s": 2, "Ge 4p": 1, "As 4s": 1, "the rest": 2}, "states_at_the_fermi_level_per_eV_per_atom_of_its_element": {"Ca 3d": 0.01, "Ge 4s": 0.004, "Ge 4p": 0.003, "As 4s": 0.001, "As 4p": 0.058}}, "ground_state": {"method": "r²SCAN", "program": "our DFT code", "energy_above_hull_meV_per_atom": 39, "magnetic_order": "none"}, "notes_on_the_results": {"notes": ["Part of Ge 4p lies far down, among the s bands, which pull its lower mark down to −10.8 eV, and can pull its centre too, which comes out at −4.85 eV, so neither is given as a value.", "Within 1.5 eV of the Fermi level the density of states, per eV and atom and averaged over about 0.1 eV, is highest (0.72) at −1.15 eV. Within 1.5 eV of the Fermi level it is lowest (0.016) at +0.10 eV.", "The remaining notes are on the crystal's structure and ground state.", "Another structure of this formula, one built by analogy with a form of Ca₅Sn₂As₆, in space group Pbam too but with its atoms arranged differently, lies 13 meV per atom below the crystal.", "The ground state's bands, in r²SCAN, touch or overlap only slightly, and that functional can close a real gap."]}, "run_times": {"this_property": ["Our DFT code, r²SCAN single point with density of states, 2 runs (26 atoms, 108 k-points, 480-point k-mesh for the density of states): 1.9 to 2.3 min each on 16 vCPUs (AMD EPYC).", "Of these, the runs added for the analysis of the shells (methods run: r²SCAN) used 30 vCPU-minutes.", "Of these, the runs added for the analysis of the Fermi level (methods run: r²SCAN) used 37 vCPU-minutes.", "A calculation may also rest on runs that weren't added for it."]}}